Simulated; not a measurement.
{"formula": "SrAl2O4", "space_group": "P6_122", "property": "second-order optical susceptibility", "method": {"name": "the symmetry of the structure as r²SCAN relaxed it, within 0.03 Å", "program": "dft", "known_error": "It is exact for that structure, but the relaxation can lose a weak distortion, and can't find one that the starting structure's symmetry forbids."}, "notes": ["It is zero at low frequency, since the point group allows only d₁₄ = −d₂₅, which Kleinman's symmetry forbids there. At higher frequencies d₁₄ needn't be zero.", "The remaining notes are on the crystal's structure and ground state.", "The gap in r²SCAN is typically 20 to 30% too narrow, by our tests."], "caution": "Some of these results are doubtful; see the notes after them.", "structure": {"cell": {"a": 5.131, "c": 25.206}, "sites": [["Sr", "6b", -0.0018, -0.0036, 0.25], ["Al", "12c", 0.2931, 0.6427, 0.6487], ["O", "6a", 0.6616, 0, 0], ["O", "6b", 0.4201, 0.8402, 0.25], ["O", "12c", 0.0096, 0.3692, 0.1837]], "relaxed_in": "r²SCAN", "starting_structure": "a calculated one from the Alexandria database"}, "values": {"powder_d_pm_per_V": 0.0, "largest_d_with_pump_and_harmonic_polarised_alike_pm_per_V": 0.0}, "ground_state": {"method": "r²SCAN", "program": "dft", "energy_above_hull_meV_per_atom": 11, "magnetic_order": "none"}, "notes_on_the_results": {"notes": ["A vibration at Γ is imaginary, at 59i cm⁻¹, so in r²SCAN the crystal would distort, unless zero-point motion or heat holds it. The values are for the structure as it stands.", "The remaining notes are on the crystal's structure and ground state.", "The crystal lies 11 meV per atom above another structure of this formula, a measured one (COD 2002284) in space group P2_1."]}}